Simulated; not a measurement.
{"material": "amorphous SiO₂/largely crystalline HfO₂ with an oxide layer of 75% Ge and 25% Pr", "family": "dipole layers between amorphous silica and largely crystalline hafnia", "design": {"dopant": "Ge", "codopant": "Pr", "share": 25}, "added_cations_1e14_per_cm2": {"Ge": 5.44, "Pr": 1.81}, "method": "Learned potentials made this structure. NEP89 quenched the two films, and PET-MAD relaxed them, and then, with every mass set to 25 u, melted the middle of the stack at 5000 K, held it at 3200 K for 4.5 ps, cooled it to 1400 K in 9 ps and then to 100 K, and relaxed it. r²SCAN in our DFT code at 500 eV (PAW, Γ point, dipole correction) then relaxed it for up to 12 steps, towards 0.12 eV/Å. Atoms tagged 0 stayed where the potentials put them, and those tagged 2 moved as one body. The undoped stacks' and crystalline oxides' values were calculated beforehand in our DFT code, with the same PAW files. A threshold shift is the vacuum step of a blank, which is the same stack with a layer of HfO₂, less this stack's. The learned potential is poor for open 4f shells, so it melted La in place of Pr, and only the DFT relaxation tells the two apart. There Pr is trivalent, with its 4f electrons held in the core, so their levels are left out of the gap.", "check_against_measurements": "This method missed its check: for six elements, differences between mean shifts were 0.32 V off, where 0.25 was allowed and predicting no change gives 0.44. That supports a large change's direction, and not its size. The other quantities are unchecked. No measured shift was compared for Ge. No measured shift was compared for Pr.", "limits": "There is no silicon channel, gate metal or fixed charge, and the layer was put at the interface by hand. The potentials have no explicit long-range electrostatics. PET-MAD's energies favour large dipoles more than r²SCAN's do, so it probably exaggerates differences between layers. The slab's free faces can set its gap. The melt's height is fixed by an assumed volume for each oxide, which the added thickness mostly repeats.", "note": "This is one small glass. Its step scatters from glass to glass by 0.6 to 1.2 V, depending on the layer, so only the mean of many is a prediction. A state's shares are as our DFT code divides it among the atoms, and another division would give other shares.", "caution": "Some of these results are doubtful; see the notes after them.", "zero_of_the_shifts": "The blank only adds HfO₂ to HfO₂, which should shift nothing, yet its vacuum step lies 0.26 ± 0.05 V from that of the stack with no layer, for an unknown cause. So the zero of these shifts is unsure by about that much, and those from the blank were mostly more negative than the measured ones. This layer's mean shift is negative from the blank and positive from the stack with no layer, so the calculation doesn't show which way it moves a threshold.", "threshold_shift_of_all_cells_V": {"mean": -0.194, "standard_error": 0.071, "cells": 126, "mean_from_the_stack_with_no_layer": 0.079}, "r2SCAN": {"vacuum_step_hafnia_less_silica_eV": -0.302, "slab_gap_eV": 3.291, "highest_filled_state_shares": {"O": 0.96, "Si": 0.0, "Hf": 0.04, "Pr": 0.0, "Ge": 0.0}, "lowest_empty_state_shares": {"O": 0.62, "Si": 0.06, "Hf": 0.08, "Pr": 0.02, "Ge": 0.22}, "threshold_shift_V": -1.555, "largest_force_left_eV_per_angstrom": 0.09, "dopants": {"Ge": {"effective_coordination_number": 3.87, "oxygen_bond_angstrom": 1.761, "share_of_its_oxygens_on_Si": 0.35, "share_of_its_oxygens_on_Hf": 0.57}, "Pr": {"effective_coordination_number": 6.01, "oxygen_bond_angstrom": 2.436, "share_of_its_oxygens_on_Si": 0.31, "share_of_its_oxygens_on_Hf": 0.69}}, "Si_O_Si_bridges": 41, "oxygens_on_one_Si": 14, "O_O_bonds": 0}, "structure_from_the_learned_potentials": {"cell_angstrom": [10.5, 10.5, 29.0], "elements": "O O Si O Si O O O O O Si Si O O O O O O O Si O O Si O O O O O Si O O O O Si O Si O Si O O Si O O O Si O O O Si O Si Si Si Si Si O O O O O O O O O Si Si Si Si O Si O Si Hf O O O Hf Hf O O O O O O Hf Hf O O O O O O O O O O O O O O O Hf Hf O O Hf Hf O O Hf Hf O O O Hf O O Hf Hf Hf O Hf O O O O O Hf O O Hf Hf O Hf O O O O Hf Hf O O Hf Hf Pr Ge O Pr Ge O O O O Ge O O Ge O O O O O O Ge Ge O O", "tags": "00010011011110000011101100110101000001010110010010111111110011111000000011221221212122212111122122222211211112222122112211212112221121111212111211111111111111111111111", "positions_angstrom": [[3.497, 2.172, 6.171], [4.709, 10.22, 8.498], [0.591, 2.062, 8.533], [7.397, 2.578, 9.179], [2.102, 1.363, 6.181], [1.678, 7.81, 5.073], [0.884, 2.117, 10.097], [2.828, 3.914, 10.693], [9.574, 1.588, 8.189], [8.436, 0.726, 10.532], [6.027, 3.404, 9.077], [10.303, 5.518, 11.774], [5.44, 3.853, 10.513], [1.025, 2.388, 5.515], [9.637, 4.157, 6.264], [4.038, 8.484, 5.725], [7.383, 0.137, 8.14], [5.687, 0.768, 6.331], [6.288, 8.611, 10.055], [4.194, 4.604, 11.244], [10.256, 5.912, 10.2], [10.448, 8.305, 8.806], [5.114, 9.761, 10.016], [8.836, 5.373, 12.52], [1.365, 6.654, 7.453], [8.922, 6.267, 7.884], [8.508, 7.622, 10.35], [2.157, 7.409, 9.698], [2.509, 8.99, 5.831], [7.578, 9.559, 12.156], [2.26, 10.498, 5.306], [0.492, 4.913, 15.004], [4.19, 7.248, 8.102], [8.236, 1.189, 9.008], [9.948, 6.637, 5.538], [6.011, 10.142, 7.472], [7.526, 5.428, 5.844], [3.759, 7.365, 9.715], [5.747, 3.474, 6.246], [6.254, 3.41, 14.747], [4.978, 2.168, 6.785], [0.663, 6.562, 12.708], [0.436, 4.045, 11.827], [4.911, 2.234, 8.428], [9.001, 5.64, 6.392], [6.779, 8.439, 16.142], [5.216, 6.1, 6.206], [1.629, 1.094, 7.729], [1.55, 3.068, 11.209], [0.963, 3.523, 7.893], [5.402, 8.194, 16.982], [9.513, 7.006, 9.229], [6.497, 1.924, 14.157], [1.417, 1.701, 13.834], [7.332, 8.237, 11.228], [4.265, 6.178, 10.703], [4.259, 4.616, 12.862], [2.0, 2.054, 12.376], [6.573, 4.87, 8.298], [2.074, 9.091, 7.384], [7.15, 1.728, 12.676], [5.726, 0.481, 10.891], [10.269, 1.638, 13.843], [7.609, 1.125, 15.097], [7.22, 0.544, 11.593], [6.244, 4.941, 6.691], [4.938, 7.596, 6.733], [1.471, 7.997, 8.379], [6.199, 8.6, 7.006], [1.042, 6.544, 5.854], [1.518, 5.007, 5.571], [0.704, 3.779, 6.29], [9.742, 9.364, 19.685], [6.622, 3.942, 18.016], [6.34, 6.384, 22.112], [9.84, 3.861, 21.922], [6.31, 9.743, 19.737], [8.09, 5.269, 22.404], [8.086, 9.148, 23.858], [0.962, 2.357, 20.243], [6.34, 3.86, 21.92], [8.241, 5.15, 20.284], [2.84, 6.384, 22.113], [8.534, 5.983, 17.257], [4.589, 5.27, 22.404], [1.088, 0.021, 22.39], [8.093, 6.709, 23.924], [7.57, 8.424, 18.825], [9.839, 1.141, 22.104], [3.233, 5.539, 18.546], [8.864, 3.488, 15.775], [9.823, 3.638, 18.515], [5.062, 5.002, 20.27], [4.587, 9.149, 23.862], [4.59, 6.708, 23.927], [0.989, 5.089, 20.267], [6.337, 9.112, 21.908], [4.588, 3.895, 23.873], [9.84, 6.386, 22.102], [4.587, 1.453, 23.919], [9.84, 9.115, 21.906], [6.34, 7.859, 23.494], [2.922, 9.262, 19.726], [6.257, 1.172, 18.897], [2.84, 9.11, 21.908], [7.326, 4.616, 16.379], [9.814, 5.626, 19.201], [3.541, 5.334, 15.519], [4.477, 10.43, 20.328], [1.088, 5.269, 22.403], [9.84, 7.857, 23.489], [1.09, 3.895, 23.875], [1.089, 1.453, 23.921], [2.693, 0.342, 18.428], [2.84, 7.858, 23.495], [2.839, 1.136, 22.102], [1.384, 7.607, 15.382], [4.0, 3.507, 14.957], [9.84, 2.602, 23.502], [6.339, 2.602, 23.5], [8.143, 10.365, 20.336], [2.45, 6.558, 16.941], [8.088, 3.895, 23.876], [9.189, 7.272, 14.59], [2.838, 3.86, 21.919], [5.654, 6.732, 17.771], [2.275, 8.2, 18.083], [4.588, 0.02, 22.388], [1.085, 6.708, 23.924], [6.339, 1.136, 22.106], [6.352, 3.178, 19.811], [2.474, 3.649, 19.634], [8.089, 1.453, 23.922], [0.469, 3.746, 16.755], [1.046, 9.963, 20.231], [0.744, 5.656, 17.49], [4.468, 7.826, 19.997], [1.088, 9.148, 23.861], [8.438, 8.006, 17.171], [8.089, 0.023, 22.389], [5.166, 9.464, 17.974], [10.01, 7.539, 19.237], [4.441, 1.199, 17.937], [2.839, 2.602, 23.498], [4.572, 6.938, 13.901], [7.963, 6.433, 13.602], [6.845, 7.196, 12.421], [1.454, 10.047, 16.66], [9.224, 1.811, 15.283], [4.128, 7.827, 16.047], [3.922, 8.811, 10.509], [2.074, 0.222, 14.153], [4.902, 1.457, 14.019], [9.82, 2.912, 20.236], [2.093, 2.741, 14.887], [9.761, 9.486, 17.536], [4.69, 6.303, 19.207], [10.448, 1.573, 16.489], [2.02, 3.205, 17.76], [6.78, 5.931, 14.768], [3.791, 0.109, 16.113], [4.426, 9.168, 13.501], [8.184, 2.417, 20.299], [3.883, 10.495, 14.406], [0.36, 6.534, 14.469], [4.257, 2.655, 19.466], [4.494, 2.664, 16.595]]}, "structure_after_r2SCAN": {"cell_angstrom": [10.5, 10.5, 29.0], "elements": "O O Si O Si O O O O O Si Si O O O O O O O Si O O Si O O O O O Si O O O O Si O Si O Si O O Si O O O Si O O O Si O Si Si Si Si Si O O O O O O O O O Si Si Si Si O Si O Si Hf O O O Hf Hf O O O O O O Hf Hf O O O O O O O O O O O O O O O Hf Hf O O Hf Hf O O Hf Hf O O O Hf O O Hf Hf Hf O Hf O O O O O Hf O O Hf Hf O Hf O O O O Hf Hf O O Hf Hf Pr Ge O Pr Ge O O O O Ge O O Ge O O O O O O Ge Ge O O", "tags": "00010011011110000011101100110101000001010110010010111111110011111000000011221221212122212111122122222211211112222122112211212112221121111212111211111111111111111111111", "positions_angstrom": [[3.497, 2.172, 6.171], [4.709, 10.22, 8.498], [0.591, 2.062, 8.533], [7.408, 2.573, 9.18], [2.102, 1.363, 6.181], [1.678, 7.81, 5.073], [0.913, 2.055, 10.084], [2.873, 3.855, 10.579], [9.574, 1.588, 8.189], [8.491, 0.666, 10.49], [6.042, 3.396, 9.065], [10.392, 5.457, 11.682], [5.486, 3.847, 10.495], [1.025, 2.388, 5.515], [9.637, 4.157, 6.264], [4.038, 8.484, 5.725], [7.383, 0.137, 8.14], [5.687, 0.768, 6.331], [6.297, 8.559, 10.049], [4.205, 4.559, 11.184], [10.316, 5.864, 10.113], [10.448, 8.305, 8.806], [5.134, 9.725, 10.011], [8.922, 5.311, 12.397], [1.365, 6.654, 7.453], [8.922, 6.267, 7.884], [8.534, 7.574, 10.341], [2.155, 7.404, 9.691], [2.509, 8.99, 5.831], [7.622, 9.502, 12.126], [2.26, 10.498, 5.306], [0.647, 4.75, 14.786], [4.19, 7.248, 8.102], [8.236, 1.189, 9.008], [9.948, 6.637, 5.538], [6.011, 10.142, 7.472], [7.526, 5.428, 5.844], [3.754, 7.351, 9.716], [5.747, 3.474, 6.246], [6.338, 3.232, 14.654], [4.978, 2.168, 6.785], [0.752, 6.519, 12.581], [0.526, 3.99, 11.763], [4.911, 2.234, 8.428], [9.001, 5.64, 6.392], [7.015, 8.146, 15.949], [5.216, 6.1, 6.206], [1.629, 1.094, 7.729], [1.63, 3.004, 11.165], [0.963, 3.523, 7.893], [5.656, 7.894, 16.808], [9.54, 6.986, 9.22], [6.599, 1.758, 14.068], [1.53, 1.509, 13.718], [7.354, 8.181, 11.213], [4.257, 6.15, 10.689], [4.274, 4.512, 12.787], [2.143, 1.992, 12.302], [6.573, 4.87, 8.298], [2.074, 9.091, 7.384], [7.276, 1.697, 12.589], [5.781, 0.44, 10.865], [10.39, 1.424, 13.666], [7.709, 0.917, 14.964], [7.284, 0.481, 11.552], [6.244, 4.941, 6.691], [4.938, 7.596, 6.733], [1.471, 7.997, 8.379], [6.199, 8.6, 7.006], [1.042, 6.544, 5.854], [1.518, 5.007, 5.571], [0.704, 3.779, 6.29], [9.986, 9.071, 19.477], [6.816, 3.624, 17.826], [6.576, 6.039, 21.896], [10.076, 3.516, 21.707], [6.547, 9.438, 19.531], [8.326, 4.923, 22.189], [8.322, 8.803, 23.642], [1.179, 2.051, 20.007], [6.576, 3.514, 21.705], [8.468, 4.786, 20.064], [3.075, 6.038, 21.898], [8.757, 5.692, 17.07], [4.825, 4.924, 22.188], [1.324, -0.324, 22.174], [8.329, 6.364, 23.709], [7.741, 8.124, 18.581], [10.075, 0.795, 21.888], [3.437, 5.274, 18.373], [9.028, 3.259, 15.576], [10.034, 3.346, 18.275], [5.304, 4.684, 20.056], [4.823, 8.804, 23.646], [4.826, 6.363, 23.712], [1.206, 4.779, 20.046], [6.573, 8.767, 21.693], [4.824, 3.55, 23.658], [10.076, 6.041, 21.887], [4.823, 1.108, 23.703], [10.076, 8.77, 21.691], [6.576, 7.513, 23.279], [3.158, 8.964, 19.528], [6.493, 0.865, 18.69], [3.075, 8.764, 21.692], [7.488, 4.386, 16.233], [10.029, 5.322, 18.984], [3.683, 5.103, 15.406], [4.712, 10.127, 20.114], [1.324, 4.924, 22.187], [10.076, 7.511, 23.274], [1.326, 3.55, 23.659], [1.325, 1.107, 23.705], [2.911, 0.065, 18.256], [3.075, 7.513, 23.28], [3.074, 0.79, 21.887], [1.572, 7.443, 15.252], [4.104, 3.28, 14.872], [10.075, 2.257, 23.287], [6.575, 2.256, 23.285], [8.384, 10.03, 20.124], [2.628, 6.313, 16.806], [8.324, 3.55, 23.661], [9.335, 7.124, 14.534], [3.074, 3.514, 21.704], [5.898, 6.395, 17.552], [2.433, 7.954, 17.907], [4.824, -0.326, 22.173], [1.32, 6.362, 23.709], [6.575, 0.791, 21.891], [6.598, 2.845, 19.618], [2.695, 3.333, 19.432], [8.325, 1.108, 23.707], [0.688, 3.473, 16.501], [1.279, 9.647, 20.032], [0.944, 5.374, 17.275], [4.7, 7.511, 19.772], [1.324, 8.802, 23.645], [8.703, 7.721, 16.979], [8.325, -0.323, 22.174], [5.372, 9.161, 17.784], [10.132, 7.246, 18.934], [4.661, 0.89, 17.765], [3.075, 2.256, 23.283], [4.756, 6.705, 13.814], [8.086, 6.331, 13.53], [6.921, 7.12, 12.398], [1.652, 9.807, 16.49], [9.348, 1.574, 15.118], [4.347, 7.56, 15.913], [3.924, 8.798, 10.484], [2.223, 0.045, 13.999], [5.03, 1.249, 13.855], [10.042, 2.628, 19.991], [2.153, 2.543, 14.816], [9.987, 9.241, 17.349], [4.935, 5.986, 18.997], [10.604, 1.28, 16.277], [2.209, 2.955, 17.555], [6.906, 5.715, 14.628], [3.986, -0.167, 15.93], [4.548, 8.942, 13.306], [8.432, 2.069, 20.062], [4.035, 10.262, 14.225], [0.523, 6.393, 14.344], [4.479, 2.348, 19.265], [4.636, 2.386, 16.445]]}, "notes_on_the_results": {"known_limit": "Where our DFT code holds a lanthanide's 4f shell in the core, it uses pslibrary's PAW files with an added f projector. That projector was set by agreement with VASP, so a repeat in VASP isn't wholly independent. "}, "run_times": ["melt and quench of 2 cells with the learned potential PET-MAD, 64 runs (167 atoms): 2,354 to 7,652 s each on 4 vCPUs (AMD EPYC, Intel Xeon).", "r²SCAN relaxation in our DFT code, 128 runs (167 atoms): 115 to 1,089 s each on 16 vCPUs (AMD EPYC, Intel Xeon).", "HSE06 single point in our DFT code, 4 runs (167 atoms): 449 to 905 s each on 16 vCPUs (AMD EPYC, Intel Xeon)."]}